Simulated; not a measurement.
{"property": "core-level binding energies and their shifts (XPS)", "surface": "bare Ru(0001)", "species": "WCl5 (tungsten pentachloride), after a reaction on the surface. It is split into Cl3W (bonded to the surface's Ru) and 2 × Cl (bonded to the surface's Ru). Within the adsorbate 2 W–Cl bonds opened.", "structure_from": "r²SCAN+rVV10 in our DFT code relaxed it, after a search with a learned potential. That search was for the whole adsorbate and met this product on the way, so other products may lie lower, and the barrier to it wasn't calculated. In that functional it lies at -6.01 eV from the clean slab and the free adsorbate.", "series": ["Core levels of the products of the adsorption of compounds of W on bare Ru(0001), changing the ligands", "Core levels of the products of the adsorption of the compounds MCl5 on bare Ru(0001), changing the central atom M", "Core levels of the products of the adsorption of WCl5 on the close-packed faces of bare metals, changing the metal", "Core levels of the products of the adsorption of WCl5 on the metals, nitrides and oxides that meet in selective deposition, changing the surface", "Core levels of the products of the adsorption of WCl5 on Ru(0001), changing how the surface is ended"], "slab": "The slab was cut from the bulk crystal, with 4 atomic layers. The lowest 2 are held at the bulk's places. Here its cell has 64 Ru, W and 5 Cl in all, on 1.01 nm², which makes 0.99 of the added species per nm².", "definition": "A binding energy is the energy that takes one electron out of that atom's core shell, with the other electrons relaxed and the nuclei held, as in the main line of an X-ray photoelectron spectrum (XPS). It counts from the Fermi level. For a shift from a gas, the clean face's work function is added. A shift is this line less the other, so that a positive one is a higher binding energy. Its initial-state part is the change in the depth of the shell's Kohn–Sham level without a hole, and its final-state part is the rest, which is negative where the hole is better screened. Satellites, multiplets and vibrations are left out.", "method": "Plane-wave PAW DFT in VASP 6.6.1, in r²SCAN, RPBE and PBEsol, all on that one structure, with a cutoff of 450 eV, real-space projectors, Gaussian smearing of 0.15 eV, a shifted 3×3 mesh, and the Coulomb kernel cut off across the vacuum. The PAW files are Ru, W_sv_GW and Cl_GW. Each energy is the difference of two self-consistent total energies, with and without the hole (ΔSCF). The hole is spherical and has no spin, and the rest of the core is frozen. The runs have no spin. The electron goes to the Fermi level. Our own classical correction, for a charge and its mirror image with the calculated dipole, takes out the repulsion of the hole's periodic images. Charges are Bader's, from critic2, and count the hole's own. They're only a rough guide to a shift, since a hole makes its atom's basin swell, and the border between two atoms of one element moves easily. So a species' gain of Bader electrons overstates what the hole draws from the slab, most of all where its atom is bonded to the surface. A bond here is a distance within about 0.4 Å of the sum of two covalent radii.", "scale": "The calculation gives only differences, so each functional is made to match one measured line of each element, which no shift depends on: W 4f7/2 at 31.4 eV from the Fermi level in tungsten (as given by the X-Ray Data Booklet); Cl 2p3/2 at 207.39 eV in HCl gas (as given by Beach, 1985); Ru 3d5/2 at 280 eV from the Fermi level in ruthenium (as given by the X-Ray Data Booklet).", "known_errors": "Our lab check was on faces of metals, clean and with atoms or small molecules. r²SCAN missed 19 measured shifts of the substrate's own top atoms by 0.07 eV on average, or 20% of their mean size (RPBE by 0.06 eV and PBEsol by 0.06 eV), and by 0.1 at most, and had the right sign in 15 of the 15 of 0.2 eV or more. It missed 34 binding energies by 0.20 eV on average, or 0.05% (RPBE by 0.26 eV and PBEsol by 0.27 eV), and by 0.7 at most. In a change of those from one species or surface to another it missed by 0.29 eV, or 23% of the changes' mean size. That met our own marks. It had no case like this one, with such a species on this sort of substrate, so these values' errors may be larger. A transition metal's own line in a compound is less sure: r²SCAN missed 6 measured shifts of Ti, Cr, Fe and Co between gases by 0.45 eV on average, or 18% (HSE06 by 0.30 eV). The scale of W is set in a metallic crystal, and carries over to other materials less well. On such scales r²SCAN's binding energies of gases were off from measurements by -0.1 to +0.1 eV for Sn, -1.2 to -0.3 eV for Ti, -1.1 to -0.3 eV for Cr, +0.3 to +0.4 eV for Fe and +0.2 to +0.9 eV for Co (at most 0.3%), and no other element was tested. A distance between such a line and another element's has that error too, and shifts between like compounds should be surer. On the molecules by which we chose the PAW files, r²SCAN's shifts differed on average from those of all-electron PySCF, whose whole core relaxes, by 0.07 eV for W (1%; 4 molecules; 0.03 eV in the final-state part alone), 0.09 eV for Cl (3%; 7 molecules; 0.03 eV in the final-state part alone) and 0.34 eV for Ru (5%; 3 molecules; 0.07 eV in the final-state part alone). In tests on Al, Cu or Ru, a line moved by 0.02 eV on average and 0.07 at most with the holes twice as far apart, at the same coverage (6 holes, in PBEsol); by 0.01 eV on average and 0.02 at most with a finer k-mesh (6 holes, in PBEsol); by 0.04 eV on average and 0.14 at most with a cutoff of 600 eV and exact projectors (6 holes, in r²SCAN). At the top of a tall species the holes' distance moved one by 0.11 eV. No thicker slab of a metal was tested. No shift of a surface species from a free molecule was checked against measurements, and such a one also has the error of the face's vacuum level. The lines are for this coverage, and include the field of the species in the other cells. In three PBEsol tests outside metals, a quarter of the coverage moved a line by 0.14 to 0.37 eV, or 14 to 27% of the species' change to the vacuum level. A line also depends on its structure: bonds 0.02 Å shorter moved one molecule's Hf 4f by 0.22 eV.", "substrate": {"about": "Its own lines are of a hole in a supercell of 96 atoms of the bulk crystal, at the slab's calculated lattice. The scales' crystals have lattices of their own, so even a pure metal's line can differ a little from the one that sets its scale.", "binding_energy_eV": {"Ru 3d5/2": {"r²SCAN": 279.99, "RPBE": 280.0, "PBEsol": 279.99}}, "clean_face's_work_function_eV": {"r²SCAN": 5.05, "RPBE": 4.87, "PBEsol": 5.17}, "work_function_with_the_species_in_r²SCAN_eV": 5.25}, "lines": [{"line": "W 4f7/2", "atom": "W1", "which_is": "W in Cl3W, bonded to 3 Cl, and to 3 Ru of the surface", "atoms_like_it_with_itself": 1, "bond_lengths_ang": {"Cl": [2.32, 2.37, 2.43], "surface Ru": [2.24, 2.58, 2.88]}, "height_over_the_clean_face's_outermost_heavy_atom_ang": 2.0, "binding_energy_eV": {"r²SCAN": 32.06, "RPBE": 32.0, "PBEsol": 32.0}, "shifts": [{"from": "free WF6's W bonded to 6 F", "eV": {"r²SCAN": -8.76, "RPBE": -8.31, "PBEsol": -8.01}, "initial-state_part_in_r²SCAN_eV": -4.31, "final-state_part_in_r²SCAN_eV": -4.45}], "in_r²SCAN": {"bader_charge_without_and_with_the_hole_e": [1.43, 0.99], "species'_gain_of_bader_electrons_with_the_hole": 1.3, "correction_for_the_hole's_images_already_included_eV": 0.0}}, {"line": "Cl 2p3/2", "atom": "Cl2", "which_is": "Cl, bonded to 3 Ru of the surface", "atoms_like_it_with_itself": 2, "bond_lengths_ang": {"surface Ru": [2.43, 2.48, 2.49]}, "height_over_the_clean_face's_outermost_heavy_atom_ang": 1.9, "binding_energy_eV": {"r²SCAN": 198.78, "RPBE": 198.86, "PBEsol": 198.92}, "shifts": [{"from": "free HCl's Cl bonded to H", "eV": {"r²SCAN": -3.57, "RPBE": -3.67, "PBEsol": -3.29}, "initial-state_part_in_r²SCAN_eV": 1.0, "final-state_part_in_r²SCAN_eV": -4.57}], "in_r²SCAN": {"bader_charge_without_and_with_the_hole_e": [-0.44, -0.02], "species'_gain_of_bader_electrons_with_the_hole": 0.66, "range_of_the_like_atoms'_initial-state_shifts_from_this_one_eV": [0.0, 0.25], "correction_for_the_hole's_images_already_included_eV": 0.0}}, {"line": "Cl 2p3/2", "atom": "Cl3", "which_is": "Cl in Cl3W, bonded to W, and to Ru of the surface", "atoms_like_it_with_itself": 2, "bond_lengths_ang": {"W": [2.43], "surface Ru": [2.44]}, "height_over_the_clean_face's_outermost_heavy_atom_ang": 2.4, "binding_energy_eV": {"r²SCAN": 198.62, "RPBE": 198.69, "PBEsol": 198.72}, "shifts": [{"from": "free HCl's Cl bonded to H", "eV": {"r²SCAN": -3.72, "RPBE": -3.83, "PBEsol": -3.5}, "initial-state_part_in_r²SCAN_eV": 0.62, "final-state_part_in_r²SCAN_eV": -4.34}], "in_r²SCAN": {"bader_charge_without_and_with_the_hole_e": [-0.51, -0.02], "species'_gain_of_bader_electrons_with_the_hole": 0.73, "range_of_the_like_atoms'_initial-state_shifts_from_this_one_eV": [0.0, 0.27], "correction_for_the_hole's_images_already_included_eV": -0.01}}, {"line": "Cl 2p3/2", "atom": "Cl4", "which_is": "Cl in Cl3W, bonded to W", "atoms_like_it_with_itself": 1, "bond_lengths_ang": {"W": [2.32]}, "height_over_the_clean_face's_outermost_heavy_atom_ang": 3.9, "binding_energy_eV": {"r²SCAN": 197.79, "RPBE": 197.88, "PBEsol": 197.9}, "shifts": [{"from": "free HCl's Cl bonded to H", "eV": {"r²SCAN": -4.55, "RPBE": -4.64, "PBEsol": -4.32}, "initial-state_part_in_r²SCAN_eV": -0.59, "final-state_part_in_r²SCAN_eV": -3.96}], "in_r²SCAN": {"bader_charge_without_and_with_the_hole_e": [-0.53, 0.02], "species'_gain_of_bader_electrons_with_the_hole": 0.89, "correction_for_the_hole's_images_already_included_eV": -0.07}}, {"line": "Ru 3d5/2", "atom": "Ru5", "which_is": "surface Ru bonded to 9 Ru, and to Cl and W of the species", "atoms_like_it_with_itself": 2, "bond_lengths_ang": {"Ru": "2.60 to 2.90", "species Cl": [2.48], "species W": [2.58]}, "height_over_the_clean_face's_outermost_heavy_atom_ang": 0.1, "binding_energy_eV": {"r²SCAN": 279.7, "RPBE": 279.71, "PBEsol": 279.72}, "shifts": [{"from": "the substrate's own line", "eV": {"r²SCAN": -0.3, "RPBE": -0.28, "PBEsol": -0.27}, "initial-state_part_in_r²SCAN_eV": -0.3, "final-state_part_in_r²SCAN_eV": 0.0}], "in_r²SCAN": {"bader_charge_without_and_with_the_hole_e": [-0.02, -0.29], "range_of_the_like_atoms'_initial-state_shifts_from_this_one_eV": [0.0, 0.15], "correction_for_the_hole's_images_already_included_eV": 0.0}}, {"line": "Ru 3d5/2", "atom": "Ru6", "which_is": "surface Ru bonded to 9 Ru, and to Cl of the species", "atoms_like_it_with_itself": 6, "bond_lengths_ang": {"Ru": "2.56 to 2.74", "species Cl": [2.51]}, "height_over_the_clean_face's_outermost_heavy_atom_ang": 0.0, "binding_energy_eV": {"r²SCAN": 279.67, "RPBE": 279.69, "PBEsol": 279.71}, "shifts": [{"from": "the substrate's own line", "eV": {"r²SCAN": -0.32, "RPBE": -0.3, "PBEsol": -0.28}, "initial-state_part_in_r²SCAN_eV": -0.27, "final-state_part_in_r²SCAN_eV": -0.05}], "in_r²SCAN": {"bader_charge_without_and_with_the_hole_e": [0.08, -0.2], "range_of_the_like_atoms'_initial-state_shifts_from_this_one_eV": [-0.02, 0.1], "correction_for_the_hole's_images_already_included_eV": 0.0}}, {"line": "Ru 3d5/2", "atom": "Ru7", "which_is": "surface Ru bonded to 9 Ru, and to W of the species", "atoms_like_it_with_itself": 1, "bond_lengths_ang": {"Ru": "2.60 to 2.90", "species W": [2.24]}, "height_over_the_clean_face's_outermost_heavy_atom_ang": 0.1, "binding_energy_eV": {"r²SCAN": 279.98, "RPBE": 279.96, "PBEsol": 279.94}, "shifts": [{"from": "the substrate's own line", "eV": {"r²SCAN": -0.01, "RPBE": -0.04, "PBEsol": -0.05}, "initial-state_part_in_r²SCAN_eV": -0.21, "final-state_part_in_r²SCAN_eV": 0.2}], "in_r²SCAN": {"bader_charge_without_and_with_the_hole_e": [-0.16, -0.46], "correction_for_the_hole's_images_already_included_eV": 0.0}}], "agreement_of_the_functionals": {"shifts_whose_sign_they_agree_on": 6, "shifts_whose_sign_they_disagree_on": 0, "other_shifts_within_0.1_eV_of_zero_in_one_or_more": 1, "their_mean_span": "0.27 eV, or 9% of the shifts' mean size"}, "clean_face's_top_atoms'_binding_energies_in_r²SCAN_eV": ["Ru bonded to 9 Ru, 0.0 Å deep: 279.65", "Ru bonded to 12 Ru, 2.0 Å deep: 280.16"], "structure": {"about": "In Å, with z along the outward normal. The atoms with lines are numbered, and the rest of the species and the slab's nearest atoms follow.", "cell_ang": [[10.788, 0.0, 0.0], [-5.394, 9.343, 0.0], [0.0, 0.0, 21.0]], "atoms": ["W1 0.00 0.00 0.00", "Cl2 3.79 -1.84 -0.07", "Cl3 -0.56 -2.32 0.45", "Cl4 1.32 -0.22 1.90", "Ru5 -1.77 -0.28 -1.86", "Ru6 -3.05 2.10 -1.98", "Ru7 1.13 -0.26 -1.92", "Cl -3.21 0.54 -0.02", "Cl -0.23 2.30 0.51", "Ru -0.31 2.13 -1.90", "Ru 5.07 -2.61 -1.99", "Ru -4.36 -0.25 -2.02", "Ru -0.35 -2.61 -1.96", "Ru 3.72 -0.27 -1.99", "Ru 2.40 -2.59 -1.98", "Ru -4.37 2.86 -4.04", "Ru -1.67 2.84 -4.02", "Ru 2.39 0.53 -4.09", "Ru -3.02 0.52 -4.08", "Ru 1.02 -1.82 -4.05", "Ru -1.66 -1.80 -4.02", "Ru -4.37 4.40 -2.01", "Ru -0.32 0.50 -4.03", "Ru -1.69 4.39 -2.01", "Ru -3.04 -2.63 -2.01", "Ru 2.41 2.10 -2.00", "Ru -5.74 2.10 -2.02", "Ru -4.34 -4.92 -2.01"]}, "run_times": ["the ground state of a slab in VASP, in PBEsol and then RPBE and then r²SCAN (70 atoms): 2,813 s on 16 vCPUs (AMD EPYC).", "a core hole of a slab in VASP, in PBEsol and then RPBE and then r²SCAN, 7 runs (70 atoms): 1,289 to 3,505 s each on 16 vCPUs (AMD EPYC, Intel Xeon)."]}